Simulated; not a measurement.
{"material": "amorphous Sb₄₅Ge₂₅Te₁₆Se₁₄", "nominal_atomic_percent": {"Ge": 25.0, "Sb": 45.0, "Se": 14.0, "Te": 16.0}, "how_its_cells_were_made": "A learned potential (a NEP) cooled 6 melts of about 100 atoms (starting temperature 1200 K) at 0.7 K/ps, under 0.3 GPa, and another, PET-MAD, annealed them. VASP, in r²SCAN+rVV10 without spin, then relaxed each glass's atoms and volume at 0 K. The melts were cooled under a load, which was chosen to bring six trial glasses near their measured densities. So fast a quench leaves more disorder than a real glass has, and the composition may really crystallise or unmix.", "cell": "Number 3 of 6. One cell's values scatter about the glass's.", "atoms_in_the_cell": {"Ge": 25, "Sb": 44, "Se": 14, "Te": 16}, "structure": {"method": "A learned potential's quench, last relaxed in r²SCAN+rVV10 by our DFT code.", "cubic_cell_side_angstrom": 14.462, "positions_angstrom": {"Ge": [[0.43, 13.76, 4.97], [5.52, 8.3, 12.23], [10.12, 7.69, 7.2], [9.47, 1.65, 4.17], [11.76, 8.9, 3.8], [10.14, 0.74, 0.19], [2.73, 4.85, 8.42], [9.08, 2.92, 11.97], [10.01, 10.86, 1.01], [3.09, 7.41, 3.13], [3.98, 12.96, 9.57], [11.98, 12.69, 8.96], [14.37, 12.3, 10.87], [13.33, 3.1, 2.78], [3.22, 9.85, 2.73], [5.24, 10.06, 10.55], [6.38, 0.8, 9.83], [7.65, 5.91, 9.51], [11.92, 14.11, 1.53], [13.85, 1.12, 1.44], [0.69, 6.78, 2.89], [2.46, 0.3, 10.37], [7.07, 9.8, 8.95], [3.47, 8.27, 13.59], [8.81, 8.08, 9.29]], "Sb": [[5.6, 11.03, 2.96], [7.14, 9.3, 14.1], [8.9, 6.1, 5.4], [6.27, 8.68, 6.71], [13.02, 6.59, 4.42], [0.36, 8.61, 0.98], [4.08, 10.62, 6.71], [0.23, 1.67, 13.44], [2.05, 11.29, 4.7], [3.56, 14.02, 1.12], [5.66, 5.72, 11.31], [7.68, 2.33, 7.73], [0.63, 0.64, 8.35], [8.02, 13.86, 13.65], [7.28, 0.7, 5.37], [10.46, 8.66, 11.29], [12.53, 6.69, 10.79], [10.92, 13.82, 3.94], [11.44, 5.02, 2.57], [12.14, 5.19, 14.16], [7.37, 4.53, 13.44], [9.08, 11.17, 12.96], [5.38, 11.68, 0.15], [6.76, 5.06, 7.11], [13.72, 10.49, 2.87], [0.53, 4.5, 13.99], [5.43, 13.14, 7.33], [0.04, 12.19, 8.17], [13.86, 3.39, 7.94], [2.66, 10.59, 0.17], [13.58, 9.3, 7.62], [4.21, 6.14, 5.25], [0.43, 8.4, 10.45], [3.37, 2.66, 11.31], [10.6, 2.04, 8.19], [7.62, 8.05, 3.6], [12.52, 6.56, 7.89], [10.88, 10.03, 6.09], [4.98, 1.96, 4.11], [2.87, 10.49, 9.32], [8.03, 10.39, 5.25], [12.5, 11.71, 0.56], [10.85, 3.49, 5.64], [9.96, 8.27, 1.93]], "Se": [[11.17, 2.27, 13.06], [2.23, 0.34, 6.32], [4.03, 2.86, 8.67], [1.73, 7.13, 12.46], [12.46, 13.77, 11.05], [5.74, 1.87, 11.96], [1.67, 13.27, 12.12], [1.25, 0.38, 2.8], [10.89, 10.57, 9.22], [5.42, 12.33, 11.43], [2.73, 1.83, 14.14], [4.18, 13.12, 3.73], [13.84, 10.26, 11.96], [10.84, 13.95, 7.31]], "Te": [[1.27, 8.69, 5.92], [1.25, 4.21, 2.29], [9.88, 4.53, 10.04], [3.97, 7.08, 8.81], [5.88, 4.55, 3.54], [9.14, 2.62, 1.76], [7.92, 12.16, 8.29], [8.67, 12.69, 2.42], [5.79, 1.23, 1.5], [9.14, 6.72, 13.48], [4.2, 6.5, 0.93], [8.81, 0.39, 10.97], [1.77, 4.56, 5.99], [13.14, 1.79, 5.06], [0.72, 4.59, 10.11], [12.46, 8.02, 14.14]]}}, "density": {"method": "The volume that VASP's r²SCAN+rVV10 gave after the learned potential's quench.", "known_error": "It was about 4% under the measured density in 32 chalcogenide glasses and films.", "g_per_cm3": 5.67}, "thermal_conductivity": {"method": "Calculated by the harmonic theory of Allen and Feldman, in r²SCAN+rVV10 without spin, by our plane-wave PAW DFT code. That relaxed the cell's atoms again at its volume, to 0.003 eV/Å, and found its force constants by perturbation theory, at 300 eV and Γ. They were interpolated to 4×4×4 wavevectors. The long-ranged forces of the Born charges are left out in this cell, where the filled and empty levels at that k-point, which may be a defect's, lie within 0.5 eV, and the levels there are smeared by 0.05 eV. A mode's diffusivity sums its couplings to the others by the heat flux, and we gave that sum's delta function a Gaussian's standard deviation of 0.35 meV, which is four spacings of the lower half of the modes. The modes have Bose–Einstein statistics, and the structure is frozen at every temperature. Anharmonicity, the long free paths of sound waves, any electrons' heat and a film's interfaces are left out.", "known_error": "It usually reads low, and it failed its check on changes. For about 35 chalcogenide glasses and films at room temperature, it gave a median of about 0.75 of the measured value, and 0.6 to 1.15 for eight in ten. Most bulk selenides read about 0.7, as did Ge₂Sb₂Te₅, the best-measured film, while one laboratory's films and two Te-rich glasses mostly read high. It followed the changes among bulk Ge–Ga–Se glasses, but among like tellurides it did worse than assuming none. Other temperatures are unchecked, and many such glasses soften or crystallise below 600 K.", "at_300_k_w_per_m_k": 0.163, "along_x_y_and_z_at_300_k_w_per_m_k": [0.168, 0.162, 0.158], "by_temperature_w_per_m_k": {"100 K": 0.152, "150 K": 0.158, "200 K": 0.161, "250 K": 0.162, "300 K": 0.163, "400 K": 0.163, "500 K": 0.164, "600 K": 0.164}}, "run_times": ["r²SCAN+rVV10 relaxation, perturbation theory and Allen–Feldman sums in our DFT code (99 atoms): 1,030 s on 16 vCPUs (AMD EPYC)."]}